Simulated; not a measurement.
{"formula": "Ti3NbFe", "space_group": "C2/m", "property": "orbital make-up of the electronic states", "method": {"name": "r²SCAN, with Löwdin's projections of the states", "program": "our DFT code", "known_error": "In our tests on 61 crystals, our DFT code and VASP agreed within 0.05 eV on a centre and 1 point on a share nine times in ten, but another choice of orbitals often changes a share by 10 to 60% of itself, and typically moves a centre by 0.1 eV, or by 0.3 for an early metal's d and 0.7 for a metal's p."}, "notes": ["Our DFT code projects the states on free atoms' orbitals, made orthogonal by Löwdin's method, and our own script averages over energy, so counts and shares are approximate.", "A shell's centre is the mean energy of the middle 80% of its filled states, over all its element's atoms, and its marks are the means around their 10% and 90% points. Its count includes its share of the bonds, so a formally empty shell has one too.", "Energies are from the Fermi level, and states are counted down to −12 eV, or −17 for Ti 3d and Nb 4d. A shell may have gaps between its marks, so its centre is a mean and needn't be a level. Weight in a distant band can pull a mark far out, and the centre too.", "Densities of states are of both spins, and are converged to about 5%, except beside narrow peaks and in dips. Those at the Fermi level are averaged over about 0.1 eV, so beside a steep edge they take in its tail.", "The rest of the states lies in shells that aren't named, such as most elements' outer s, or in no orbital, as between the atoms. Most metals' empty p shells aren't projected on, so their neighbours' counts and shares take in part of that weight.", "The remaining notes are on the crystal's structure and ground state.", "r²SCAN puts the magnetic metals Cr, Fe and Co too low in energy beside many of their compounds, so one that has been made can seem unstable, most of all where that element is among its competing phases.", "r²SCAN can give a metal moments that are too large, or that the real one lacks, and can choose the wrong order."], "values": {"filled_shells": {"Ti 3d": {"electrons_per_atom": 2.9, "centre_eV": -1.42, "lower_mark_eV": -3.1, "upper_mark_eV": -0.3}, "Nb 4d": {"electrons_per_atom": 4.4, "centre_eV": -1.78, "lower_mark_eV": -3.3, "upper_mark_eV": -0.5}, "Fe 3d": {"electrons_per_atom": 6.9, "centre_eV": -2.22, "lower_mark_eV": -3.5, "upper_mark_eV": -0.9}}, "states_at_the_fermi_level_per_eV_per_atom": 0.76, "mean_states_per_eV_per_atom_in_ranges_from_the_fermi_level": {"−1.5 to 0 eV": 1.32, "−0.3 to 0 eV": 0.95, "0 to 0.3 eV": 0.66, "0 to 1.5 eV": 1.13}, "shares_at_the_fermi_level_percent": {"Ti 3d": 59, "Nb 4d": 15, "Fe 3d": 13, "the rest": 14}, "states_at_the_fermi_level_per_eV_per_atom_of_its_element": {"Ti 3d": 0.75, "Nb 4d": 0.55, "Fe 3d": 0.49}}, "structure": {"cell": {"a": 12.592, "b": 5.382, "c": 4.98, "beta": 108.1}, "sites": [["Ti", "4i", 0.202, 0, 0.4248], ["Ti", "8j", 0.1392, 0.2536, 0.863], ["Nb", "4i", 0.4311, 0, 0.6901], ["Fe", "2a", 0, 0, 0], ["Fe", "2c", 0, 0, 0.5]], "relaxed_in": "r²SCAN", "starting_structure": "a calculated one from the Alexandria database"}, "ground_state": {"method": "r²SCAN", "program": "our DFT code", "energy_above_hull_meV_per_atom": 92, "magnetic_order": "antiferromagnetic"}, "notes_on_the_results": {"notes": ["Within 1.5 eV of the Fermi level the density of states, per eV and atom and averaged over about 0.1 eV, is highest (1.61) at −1.40 eV. Within 1.5 eV of the Fermi level it is lowest (0.60) at +0.15 eV."]}, "run_times": {"this_property": ["Our DFT code, r²SCAN single point with density of states (20 atoms, 147 k-points, 936-point k-mesh for the density of states, spin-polarised): 3.5 min on 16 vCPUs (Intel Xeon)."]}}